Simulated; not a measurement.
{"formula": "CaP7", "space_group": "P2_1/c", "property": "band gap under pressure", "method": {"name": "r²SCAN, from cells of slightly less and more volume with the shape and atoms relaxed, at 0 K", "program": "dft", "known_error": "In our tests of r²SCAN on nine mostly stiff crystals without moments, the gap's dE/d ln V was on average 1.0 eV from the measured one and its dE/dP 7 meV per GPa, though a soft crystal's error per GPa can be many times that."}, "notes": ["The remaining notes are on the crystal's structure and ground state.", "The gap in r²SCAN is typically 20 to 30% too narrow, by our tests."], "structure": {"cell": {"a": 10.416, "b": 5.698, "c": 13.187, "beta": 122.76}, "sites": [["Ca", "4e", 0.2411, 0.1054, 0.2769], ["P", "4e", 0.0002, 0.5395, 0.9173], ["P", "4e", 0.0437, 0.2014, 0.8636], ["P", "4e", 0.2153, 0.0514, 0.0404], ["P", "4e", 0.223, 0.702, 0.9715], ["P", "4e", 0.3613, 0.5886, 0.2754], ["P", "4e", 0.4193, 0.5608, 0.1388], ["P", "4e", 0.4252, 0.2146, 0.0666]], "relaxed_in": "r²SCAN", "starting_structure": "a guess, made by putting other elements into another crystal's structure, and relaxing or resizing it with learned potentials"}, "values": {"gap_slope_with_pressure_meV_per_GPa": -36.3, "gap_slope_with_log_volume_eV": 1.57, "least_direct_gap_slope_with_log_volume_eV": 1.59, "hydrostatic_bulk_modulus_GPa": 43.3}, "ground_state": {"method": "r²SCAN", "program": "dft", "energy_above_hull_meV_per_atom": 0, "band_gap_eV": 1.19, "magnetic_order": "none"}, "notes_on_the_results": {"notes": ["With 2% less and more volume (steps of 0.02 in ln V), and the shape and atoms relaxed, the pressure changes by +0.91 and −0.82 GPa, which is a bulk modulus of 43.3 GPa. Each 1% of volume changes a by 0.34%, b by 0.19% and c by 0.50%, and the angles too.", "The r²SCAN gap changes by −31 meV when squeezed and by +31 meV when stretched, so dE/d ln V is 1.57 eV and dE/dP is −36.3 meV per GPa.", "The least direct gap changes by −32 meV when squeezed and by +31 meV when stretched, so its dE/d ln V is 1.59 eV and its dE/dP is −36.7 meV per GPa."]}, "run_times": {"this_property": ["r²SCAN relaxation in a fixed cell, 9 runs (32 atoms, 60 k-points): from 24 s (4 steps) to 42 s (6 steps) on 16 vCPUs (AMD EPYC), summing to 4.7 min.", "r²SCAN single point with band energies, 3 runs (32 atoms, 18 k-points, bands at 29 k-points): 13 to 14 s each on 16 vCPUs (AMD EPYC), summing to 40 s.", "Together these used 86 vCPU-minutes."]}}